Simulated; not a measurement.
{"formula": "Ca3Al2N4", "space_group": "P2_12_12_1", "property": "refractive index and optical absorption", "method": {"name": "r²SCAN by independent particles, moved to HSE06's gap, without excitons, local fields, phonons or spin–orbit coupling", "program": "dft", "known_error": "In our tests on 54 crystals with direct gaps over 1.2 eV, it missed the refractive index measured below the gap by 3% on average, while Abbe numbers were about a quarter too high, and absorption near the edge was often only half the measured."}, "notes": ["The onsets share the error of HSE06's gap. In our tests on 150 semiconductors to which it gave 1 to 4 eV, HSE06 missed the measured gap by 0.3 eV on average, and was up to about 1 eV too narrow in ionic ones.", "The remaining notes are on the crystal's structure and ground state.", "The gap in r²SCAN is typically 20 to 30% too narrow, by our tests."], "values": {"refractive_index_at_long_wavelengths": 2.2, "electronic_permittivity": 4.83, "refractive_index_at_589_nm": 2.29, "refractive_index_at_589_nm_by_polarisation": {"along a": 2.31, "along b": 2.29, "along c": 2.28}, "birefringence_at_long_wavelengths": 0.022, "birefringence_at_589_nm": 0.032, "abbe_number": 17, "onset_of_direct_absorption_at_1_per_μm_eV": 3.59, "onset_above_band_gap_eV": 0.24, "onset_of_direct_absorption_at_10_per_μm_eV": 3.96, "direct_absorption_at_589_nm_per_μm": 0, "efficiency_of_an_ideal_solar_cell_0.5_μm_thick_by_direct_absorption_percent": 1.0}, "structure": {"cell": {"a": 5.809, "b": 10.668, "c": 15.826}, "sites": [["Ca", "4a", 0.0022, 0.0105, 0.4265], ["Ca", "4a", 0.0327, 0.5093, 0.6799], ["Ca", "4a", 0.0368, 0.9719, 0.2038], ["Ca", "4a", 0.2077, 0.7586, 0.5617], ["Ca", "4a", 0.222, 0.7326, 0.9412], ["Ca", "4a", 0.2394, 0.7361, 0.3332], ["Al", "4a", 0.0074, 0.0183, 0.6309], ["Al", "4a", 0.0137, 0.9911, 0.0069], ["Al", "4a", 0.2368, 0.2436, 0.6283], ["Al", "4a", 0.2447, 0.7503, 0.7486], ["N", "4a", 0.0194, 0.1664, 0.7035], ["N", "4a", 0.0226, 0.2081, 0.328], ["N", "4a", 0.1186, 0.3651, 0.1724], ["N", "4a", 0.1197, 0.3727, 0.5656], ["N", "4a", 0.1289, 0.8872, 0.6907], ["N", "4a", 0.1293, 0.1265, 0.9421], ["N", "4a", 0.2183, 0.526, 0.4113], ["N", "4a", 0.2254, 0.0956, 0.5553]], "relaxed_in": "r²SCAN", "starting_structure": "a measured one from the Crystallography Open Database"}, "ground_state": {"method": "r²SCAN", "program": "dft", "energy_above_hull_meV_per_atom": 0, "magnetic_order": "none"}, "notes_on_the_results": {"notes": ["Every transition is moved up by 0.61 eV, which makes the least direct gap 3.39 eV, as in HSE06. The band gap in HSE06 is 3.35 eV, and without phonons nothing is absorbed between the two.", "The transition across r²SCAN's least direct gap, at Γ, is weak: its Kane energy 2|p|²/m is 0.43 eV, as a mean over polarisations (0.08 along a, 1.2 along b and 0.00 along c). That is summed over the 2 transitions within about 0.03 eV of the lowest. The first transition at that point whose mean Kane energy is 1 eV or more lies 0.26 eV higher.", "Some polarisation reaches 1 per μm at 3.54 eV, and at 3.65 eV all of them do, a spread of 0.11 eV. By axis, it is first reached at 3.54 eV along a, 3.57 eV along b and 3.65 eV along c.", "Up to 10 eV, the mean ε₂, smoothed by 0.1 eV, has peaks of 5.6 at 5.5 eV and 5.4 at 7.3 eV."]}, "run_times": {"this_property": ["HSE06 single point with band energies (72 atoms, 6 k-points, bands at 8 k-points): 86 s on 32 vCPUs (AMD EPYC).", "r²SCAN single point with independent-particle optics (72 atoms, 24 k-points, 12-point k-mesh for the optics, 554 bands, k·p interpolation between the k-points): 2.2 min on 16 vCPUs (AMD EPYC).", "r²SCAN single point with independent-particle optics (72 atoms, 24 k-points, 1 k-point for the optics, 231 empty bands): 84 s on 16 vCPUs (AMD EPYC).", "Together these used 1.7 vCPU-hours."]}}